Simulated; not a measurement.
{"formula": "Sr2MoO5", "space_group": "P1", "property": "electronic permittivity and Born charges", "method": {"name": "HSE06 perturbation theory, with the ions held, on the structure from r²SCAN", "program": "dft", "known_error": "In our tests of HSE06 on 19 crystals without moments, the electronic permittivity was typically 2% from the measured one, and at worst 35% too low."}, "notes": ["The indices and the reflectance, at normal incidence, hold well below the gap and above the vibrations, and the polarisability is by Clausius and Mossotti's relation. A single permittivity is a mean over directions, and the single index and the reflectance follow from the mean electronic permittivity. The principal indices are listed lowest first, and the birefringence is their spread.", "Tensors have x along a and y in the plane of a and b, and a Born tensor is that of the atom at its site's listed position, with a row for each direction of the field. An element's sites are numbered in the structure's order.", "The structure's stability wasn't tested in HSE06.", "The remaining notes are on the crystal's structure and ground state.", "The gap in r²SCAN is typically 20 to 30% too narrow, by our tests."], "structure": {"cell": {"a": 4.094, "b": 11.025, "c": 11.653, "alpha": 90.01, "beta": 90.03, "gamma": 90.13}, "sites": [["Sr", "1a", 0, 0, 0], ["Sr", "1a", 0.0018, 0.4998, 0.9296], ["Sr", "1a", 0.0087, 0.0083, 0.6485], ["Sr", "1a", 0.4815, 0.2941, 0.5], ["Sr", "1a", 0.4857, 0.2852, 0.1486], ["Sr", "1a", 0.4863, 0.7937, 0.43], ["Sr", "1a", 0.4991, 0.7855, 0.7813], ["Sr", "1a", 0.9906, 0.5084, 0.2809], ["Mo", "1a", 0.4266, 0.7272, 0.0953], ["Mo", "1a", 0.5748, 0.2271, 0.8344], ["Mo", "1a", 0.9138, 0.0664, 0.3347], ["Mo", "1a", 0.9155, 0.5668, 0.5953], ["O", "1a", 0.001, 0.8996, 0.8266], ["O", "1a", 0.0043, 0.2211, 0.8363], ["O", "1a", 0.4843, 0.0722, 0.3364], ["O", "1a", 0.486, 0.5731, 0.5936], ["O", "1a", 0.4944, 0.3943, 0.3265], ["O", "1a", 0.4941, 0.1672, 0.6947], ["O", "1a", 0.4956, 0.1366, 0.9606], ["O", "1a", 0.5008, 0.8846, 0.0755], ["O", "1a", 0.5019, 0.3845, 0.8539], ["O", "1a", 0.5049, 0.6365, 0.9692], ["O", "1a", 0.5056, 0.6674, 0.235], ["O", "1a", 0.507, 0.8942, 0.6032], ["O", "1a", 0.9861, 0.4092, 0.5759], ["O", "1a", 0.9912, 0.3993, 0.1029], ["O", "1a", 0.9888, 0.9092, 0.3545], ["O", "1a", 0.9917, 0.1572, 0.4608], ["O", "1a", 0.9939, 0.6569, 0.4688], ["O", "1a", 0.9969, 0.7211, 0.0933], ["O", "1a", 0.9951, 0.1265, 0.1951], ["O", "1a", 0.9984, 0.6268, 0.7348]], "relaxed_in": "r²SCAN", "starting_structure": "a calculated one from the Alexandria database"}, "values": {"electronic_permittivity": 3.26, "refractive_index": 1.81, "principal_refractive_indices": [1.773, 1.805, 1.84], "birefringence": 0.067, "reflectance_below_the_gap": 0.083, "electronic_polarisability_Å3_per_formula_unit": 13.5, "electronic_permittivity_tensor": [[3.38, -0.01, 0.01], [-0.01, 3.15, 0], [0.01, 0, 3.26]], "born_charges_e": [{"site": "Sr1", "mean": 2.62, "tensor": [[2.3, -0.15, 0.06], [0, 2.72, -0.12], [-0.01, 0.18, 2.83]]}, {"site": "Sr2", "mean": 2.62, "tensor": [[2.29, 0.1, 0.12], [0.01, 2.72, 0.12], [-0.01, -0.18, 2.83]]}, {"site": "Sr3", "mean": 2.37, "tensor": [[2.55, -0.04, -0.08], [0, 2.17, -0.15], [0.01, 0.05, 2.38]]}, {"site": "Sr4", "mean": 2.62, "tensor": [[2.3, -0.01, -0.1], [0.02, 2.72, 0.12], [0, -0.18, 2.83]]}, {"site": "Sr5", "mean": 2.37, "tensor": [[2.55, -0.04, 0.09], [-0.01, 2.17, 0.15], [0.01, -0.05, 2.38]]}, {"site": "Sr6", "mean": 2.62, "tensor": [[2.3, 0.06, 0.14], [0.02, 2.72, -0.12], [0, 0.18, 2.82]]}, {"site": "Sr7", "mean": 2.37, "tensor": [[2.55, -0.01, -0.1], [-0.01, 2.17, -0.15], [-0.01, 0.05, 2.38]]}, {"site": "Sr8", "mean": 2.37, "tensor": [[2.55, -0.01, -0.09], [0.01, 2.17, 0.15], [0, -0.05, 2.38]]}, {"site": "Mo1", "mean": 4.77, "tensor": [[5.95, 0.13, 0.03], [0.11, 4.07, 0.09], [0.05, -0.35, 4.28]]}, {"site": "Mo2", "mean": 4.77, "tensor": [[5.94, -0.07, 0.04], [-0.1, 4.08, -0.09], [0.05, 0.35, 4.29]]}, {"site": "Mo3", "mean": 4.77, "tensor": [[5.94, -0.12, -0.03], [-0.11, 4.08, 0.09], [-0.05, -0.35, 4.29]]}, {"site": "Mo4", "mean": 4.76, "tensor": [[5.93, -0.11, 0.05], [-0.1, 4.08, -0.1], [0.06, 0.34, 4.28]]}, {"site": "O1", "mean": -2.22, "tensor": [[-2.21, 0.09, -0.01], [0.04, -1.96, 0], [0, -0.32, -2.49]]}, {"site": "O2", "mean": -1.93, "tensor": [[-4.24, 0.14, -0.07], [0.11, -0.86, 0], [-0.05, -0.06, -0.71]]}, {"site": "O3", "mean": -1.93, "tensor": [[-4.24, 0.13, 0.07], [0.11, -0.85, 0], [0.04, 0.06, -0.71]]}, {"site": "O4", "mean": -1.93, "tensor": [[-4.23, 0.14, -0.07], [0.11, -0.86, 0], [-0.04, -0.06, -0.7]]}, {"site": "O5", "mean": -2.22, "tensor": [[-2.2, 0.03, -0.01], [-0.02, -1.96, 0], [0, 0.32, -2.49]]}, {"site": "O6", "mean": -1.88, "tensor": [[-1.37, -0.19, -0.43], [-0.14, -1.28, -0.59], [-0.34, -0.7, -2.99]]}, {"site": "O7", "mean": -1.93, "tensor": [[-1.54, -0.28, 0.38], [-0.2, -1.86, 1.0], [0.26, 0.86, -2.39]]}, {"site": "O8", "mean": -1.79, "tensor": [[-1.44, -0.48, 0.06], [-0.32, -3.01, 0.48], [0.07, 0.58, -0.93]]}, {"site": "O9", "mean": -1.79, "tensor": [[-1.43, 0.42, 0.09], [0.3, -3.01, -0.47], [0.09, -0.57, -0.93]]}, {"site": "O10", "mean": -1.93, "tensor": [[-1.54, 0.26, 0.35], [0.19, -1.86, -1.01], [0.25, -0.86, -2.38]]}, {"site": "O11", "mean": -1.87, "tensor": [[-1.36, 0.2, -0.41], [0.13, -1.28, 0.59], [-0.32, 0.7, -2.99]]}, {"site": "O12", "mean": -2.22, "tensor": [[-2.2, -0.01, 0.01], [0.01, -1.96, 0], [0, -0.32, -2.49]]}, {"site": "O13", "mean": -1.79, "tensor": [[-1.43, 0.43, 0.11], [0.3, -3.02, -0.47], [0.09, -0.57, -0.93]]}, {"site": "O14", "mean": -2.22, "tensor": [[-2.21, -0.08, -0.04], [-0.02, -1.96, 0], [-0.01, 0.32, -2.49]]}, {"site": "O15", "mean": -1.79, "tensor": [[-1.44, 0.46, -0.07], [0.34, -3.01, 0.48], [-0.08, 0.58, -0.93]]}, {"site": "O16", "mean": -1.93, "tensor": [[-1.54, -0.24, -0.36], [-0.21, -1.87, -1.01], [-0.26, -0.86, -2.39]]}, {"site": "O17", "mean": -1.93, "tensor": [[-1.54, -0.24, 0.34], [-0.2, -1.86, 1.0], [0.26, 0.86, -2.39]]}, {"site": "O18", "mean": -1.94, "tensor": [[-4.26, -0.14, -0.06], [-0.11, -0.85, 0], [-0.04, 0.06, -0.7]]}, {"site": "O19", "mean": -1.88, "tensor": [[-1.37, -0.2, 0.42], [-0.13, -1.28, 0.59], [0.34, 0.7, -2.99]]}, {"site": "O20", "mean": -1.88, "tensor": [[-1.37, -0.18, -0.43], [-0.12, -1.28, -0.59], [-0.34, -0.7, -2.98]]}]}, "ground_state": {"method": "r²SCAN", "program": "dft", "energy_above_hull_meV_per_atom": 69, "magnetic_order": "none"}, "run_times": {"this_property": ["HSE06 single point (32 atoms, 12 k-points): 85 s on 16 vCPUs (Intel Xeon).", "HSE06 DFPT permittivity and Born charges with their ground state (32 atoms, 12 k-points, further k-points of its own for the field's response): 4.9 min on 32 vCPUs (Intel Xeon).", "Together these used 3.0 vCPU-hours."]}}